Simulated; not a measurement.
{"formula": "LaZn3", "space_group": "R-3m", "property": "optical response and colour of a metal", "method": {"name": "r²SCAN", "program": "dft", "known_error": "In our tests on 21 metals, its reflectance near 633 nm missed the measured one by 4 percentage points in the median, but by 19 to 28 in copper, TiN and AuAl₂, and in an earlier test by 38 in VN."}, "notes": ["The spectrum is that of independent particles, without local fields or spin–orbit coupling. The free electrons' damping isn't calculated, but taken as 0.1 eV. The transitions between bands are smeared by 0.1 eV, and their lifetimes, which would smooth peaks and dips, are left out.", "A reflectance is a flat surface's at normal incidence, and the colour is that of its mirror reflection in daylight. They and ε are means over polarisations. The film is free-standing and has that mean ε, and the sunlight is AM1.5G. The sphere is far smaller than the wavelength, and a value for a range is a mean over photon energy.", "r²SCAN misplaces the f levels of La, so the transitions from or to them are unreliable.", "The lowest plasmon is taken as the first energy at which ε₁ rises through zero with an ε₂ under 2, or under 5 if that zero is sharp. The strongest peak of energy loss can lie far higher. Over 8 eV ε₁ often grazes zero, so the plasmon can be many eV wide, and another zero could have counted. Its energy hasn't been tested against measurement."], "caution": "The crystal's structure or ground state is in some doubt; see the notes after the results.", "values": {"unscreened_plasma_energy_of_free_electrons_eV": 4.24, "least_unscreened_plasma_energy_over_polarisations_eV": 4.02, "polarisation_of_plasmon_and_onset": "along c", "lowest_plasmon_eV": 12.19, "interband_onset_eV": null, "reflectance_percent": {"450 nm": 65, "550 nm": 64, "633 nm": 65, "650 nm": 65}, "permittivity_at_633_nm": {"ε1": -9.2, "ε2": 24}, "interband_ε2": {"0.5 eV": 97, "0.75 eV": 68, "1 eV": 39, "1.25 eV": 39, "1.5 eV": 30, "2 eV": 23, "3 eV": 10, "5 eV": 8.4}, "plasmonic_quality_−ε1/ε2_at_633_nm": 0.39, "colour_CIELAB": {"L*": 84, "a*": -1, "b*": -1, "C*": 1}, "sunlight_absorbed_by_an_opaque_piece_percent": 33, "daylight_through_a_10_nm_film_percent": 19, "width_of_hyperbolic_range_eV": 0.0, "absorption_of_a_small_sphere_in_water_um2_per_um3": {"400 to 700 nm": 15, "700 to 1350 nm": 4.1}, "mean_interband_ε2_from_800_to_2500_nm": 51}, "structure": {"cell": {"a": 5.519, "c": 26.508}, "sites": [["La", "3a", 0, 0, 0], ["La", "6c", 0, 0, 0.1455], ["Zn", "3b", 0, 0, 0.5], ["Zn", "6c", 0, 0, 0.3351], ["Zn", "18h", 0.1654, 0.8346, 0.2537]], "relaxed_in": "r²SCAN", "starting_structure": "a calculated one from the Alexandria database"}, "ground_state": {"method": "r²SCAN", "program": "dft", "energy_above_hull_meV_per_atom": 51, "magnetic_order": "none"}, "notes_on_the_results": {"notes": ["The free electrons' plasma energy is 4.24 eV (4.0 across c and 4.6 along c). The plasmon is given for light polarised along c, where the crystal conducts best. With the transitions between bands, the lowest plasmon lies at 12.19 eV, where that polarisation's ε₁ rises through zero and ε₂, with the free electrons' part, is 0.62.", "Up to 8 eV, the mean ε₂ of the transitions between bands has a local peak of 9.9 at 4.6 eV. For light polarised along c, the ε₂ of the transitions between bands is already over 1 at 0.3 eV, the lowest energy that is looked at, so no onset is given. A clear window, in which it stays under 1 just above the plasmon, is looked for only where the plasmon lies under 5 eV.", "At 633 nm, depending on the polarisation, it reflects 65% across c and 63% along c, a contrast of 3 points by the unrounded values.", "The absorption of a small sphere of it in water has no strong, clear peak between 0.5 and 5 eV, but rises to 62 μm² per μm³ by 5 eV. The sphere's plasmon needs ε₁ near −3.5 and a small ε₂.", "The remaining notes are on the crystal's structure and ground state.", "Another structure of this formula, one built by analogy with a form of PrZn₃, in space group Cmcm, lies 30 meV per atom below the crystal."]}, "run_times": {"this_property": ["r²SCAN single point with independent-particle optics (12 atoms, 256 k-points, 178 bands, k·p interpolation between the k-points): 3.1 min on 4 vCPUs (Intel Xeon)."]}}